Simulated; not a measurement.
{"formula": "LaRhPdSbAs", "space_group": "P4/nmm", "property": "relaxed structure and formation energy", "method": {"name": "r²SCAN", "program": "dft", "known_error": "On compounds other than oxides and halides in our tests, it missed measured formation enthalpies by 0.06 eV per atom and volumes by 1.6% on average. Its competing phases and elements may have used any of our builds. Put on one zero, their energies agreed within 0.13 meV per atom in nine of ten, but about one magnetic run in fifty ended in another state."}, "notes": ["A learned potential took the relaxation's first steps, and DFT finished it. No distortion of lower symmetry was looked for, except any that an order of spins or orbitals brings, so the crystal may be unstable against one.", "The values with spin–orbit coupling rest on a further run, with no atom moved. All the others leave it out.", "The hull is built from a list of measured and predicted phases of these elements, in the same method. Most of those were relaxed by a learned potential and then loosely by DFT, which in a few left the potential's cell as it was.", "In our tests the cohesive energies of 22 transition metals missed by 0.4 eV per atom on average, and a compound carries its elements' errors in proportion.", "The states at the Fermi level are averaged over about 0.1 eV.", "Our list of phases has no other structure of this formula, so none was compared."], "structure": {"origin_choice": 2, "cell": {"a": 4.518, "c": 10.144}, "sites": [["La", "2c", 0.25, 0.25, 0.2664], ["Rh", "2c", 0.25, 0.25, 0.5984], ["Pd", "2a", 0.75, 0.25, 0], ["Sb", "2c", 0.25, 0.25, 0.8565], ["As", "2b", 0.75, 0.25, 0.5]], "relaxed_in": "r²SCAN", "before_relaxation": {"source": "a calculated one from the Open Quantum Materials Database", "space_group": "P4/nmm", "origin_choice": 2, "cell": {"a": 4.534, "c": 10.229}, "sites": [["La", "2c", 0.25, 0.25, 0.2662], ["Rh", "2c", 0.25, 0.25, 0.6012], ["Pd", "2a", 0.75, 0.25, 0], ["Sb", "2c", 0.25, 0.25, 0.8568], ["As", "2b", 0.75, 0.25, 0.5]]}}, "values": {"formation_energy_eV_per_atom": -1.07, "energy_above_hull_meV_per_atom": 0, "cohesive_energy_eV_per_atom": 4.85, "band_gap_eV": 0.0, "states_at_fermi_level_per_eV_per_atom": 0.39, "unenhanced_sommerfeld_coefficient_mJ_per_K2_per_mol_of_atoms": 0.92, "density_g_per_cm3": 8.74, "volume_Å3_per_atom": 20.71, "magnetic_order": "none", "formation_energy_with_spin_orbit_eV_per_atom": -1.066, "band_gap_with_spin_orbit_eV": 0.0, "states_at_fermi_level_with_spin_orbit_per_eV_per_atom": 0.39, "dimensions_of_bonding": 3, "is_polar": false, "nearest_neighbours_Å": {"Rh–As": 2.47, "Rh–Sb": 2.62, "Pd–Sb": 2.69, "La–As": 3.27}, "neighbours": {"La": "4 As at 3.27 Å, 5 Rh (1 at 3.37 and 4 at 3.48 Å), 4 Sb at 3.43 Å and 4 Pd at 3.52 Å", "Rh": "4 As at 2.47 Å, 1 Sb at 2.62 Å and 5 La (1 at 3.37 and 4 at 3.48 Å)", "Pd": "4 Sb at 2.69 Å, 4 Pd at 3.19 Å and 4 La at 3.52 Å", "Sb": "1 Rh at 2.62 Å, 4 Pd at 2.69 Å and 4 La at 3.43 Å", "As": "4 Rh at 2.47 Å and 4 La at 3.27 Å [AsRh₄La₄ triangular dodecahedron]"}, "shortest_distances_of_other_pairs_Å": {"Rh–Rh": 3.77}, "lowest_mixture_of_other_formulas": [{"formula": "LaPdAs", "space_group": "P6_3/mmc", "share_of_atoms": 0.6, "formation_energy_eV_per_atom": -1.398, "structure_is_from": "the Materials Project"}, {"formula": "RhSb", "space_group": "Pnma", "share_of_atoms": 0.4, "formation_energy_eV_per_atom": -0.524, "structure_is_from": "the Materials Project"}], "energy_above_that_mixture_meV_per_atom": -22}, "notes_on_the_results": {"notes": ["Through its 4 As, La shares a face with 1 Rh, edges with 4 La and 4 Rh, and corners with 4 La (La–As–La 87°) and 4 Rh. Through its 4 As, Rh shares a face with 1 La, edges with 4 La and 4 Rh, and corners with 4 La and 4 Rh (Rh–As–Rh 132°). That count leaves out Pd and Sb.", "The formation energy is relative to double hcp La, fcc Rh, fcc Pd (ferromagnetic in r²SCAN, unlike the real metal; the moments lower that metal by about 10 meV per Pd atom), rhombohedral Sb and black As (not its usual form).", "No lower state came from starting with parallel or opposed spins."]}, "run_times": {"relaxation_and_ground_state": ["The learned potential PET-MAD, first guess at the structure, which DFT may not use (10 atoms): 12 s on 4 vCPUs (Intel Xeon).", "r²SCAN single point, 8 runs (10 atoms): from 11 s (192 k-points, light settings) to 25 s (192 k-points, spin-polarised, light settings) on 4 vCPUs (AMD EPYC), summing to 2.2 min.", "r²SCAN single point, 4 runs (20 atoms, spin-polarised, light settings): from 14 s (98 k-points) to 26 s (96 k-points) on 16 vCPUs (AMD EPYC), summing to 76 s.", "r²SCAN relaxation (10 atoms, 192 k-points, 5 steps): 10 s on 16 vCPUs (AMD EPYC).", "r²SCAN single point with band energies (10 atoms, 216 k-points, bands at 121 k-points): 9 s on 16 vCPUs (AMD EPYC).", "r²SCAN single point with density of states (10 atoms, 147 k-points, 1,176-point k-mesh for the density of states): 10 s on 16 vCPUs (AMD EPYC).", "r²SCAN+SOC single point with density of states (10 atoms, 147 k-points, 1,176-point k-mesh for the density of states): 32 s on 16 vCPUs (AMD EPYC).", "Together these used 46 vCPU-minutes."]}}